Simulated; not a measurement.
{"formula": "C20H34N6NiO4", "space_group": "P-1", "property": "electric field gradients and quadrupole couplings", "method": {"name": "r²SCAN+rVV10", "program": "our DFT code", "known_error": "In our tests on 74 crystals, none a known magnet or with a U, 83 quadrupole couplings lay typically 10% from the measured ones, but small ones can be far off, and in four salts with nearly degenerate d orbitals Fe's Mössbauer splittings were mostly 1.6 to 3 times too large."}, "notes": ["The gradients are for atoms at rest. Vzz is the tensor's principal value of largest size. A coupling is the size of eQVzz/h, for the isotope's tabulated quadrupole moment Q (Stone, IAEA, INDC(NDS)-0833, 2021). A site's number counts its element's sites in the structure's order.", "The gradient at Ni is less sure than the known error says. In our repeats of gradients over 0.3 × 10²¹ V/m² that passed our other checks, our DFT code's and VASP's sizes differed by over a quarter at 17 of 48 sites of Ni and 12 of 44 of Ir, against 4% of all others.", "The gradients are those of the magnetic state, whose order, uneven filling of the orbitals or slight distortion can give a site a gradient or an asymmetry that the structure's symmetry forbids. Where it makes a site's atoms differ, the largest is given. An NQR line leaves out the hyperfine field of that order, which would split it.", "Our tests had no ²H, and no ¹⁴N in a molecule. Where water or a CH₃, NH₃ or NH₄ group turns, a measured coupling is an average, and can be far smaller.", "The remaining notes are on the crystal's structure and ground state.", "Without a U, the gap in r²SCAN+rVV10 of a compound with moments on an open d shell can be several times too narrow.", "r²SCAN+rVV10 can choose the wrong magnetic order, or give one to a crystal that really has none."], "caution": "Some of these results are doubtful; see the notes after them.", "values": {"sites": {"N1": {"Vzz_1e21_V_per_m2": -7.49, "asymmetry": 0.44, "Vzz_axis": "at 64° to the line to its nearest atom, an H", "isotope": "14N", "quadrupole_coupling_size_MHz": 3.7, "highest_NQR_line_MHz": 3.18}, "N2": {"Vzz_1e21_V_per_m2": -13.0, "asymmetry": 0.02, "Vzz_axis": "at 79° to its shortest bond (to C)", "isotope": "14N", "quadrupole_coupling_size_MHz": 6.44, "highest_NQR_line_MHz": 4.86}, "N3": {"Vzz_1e21_V_per_m2": -8.06, "asymmetry": 0.14, "Vzz_axis": "at 71° to the line to its nearest atom, an H", "isotope": "14N", "quadrupole_coupling_size_MHz": 3.98, "highest_NQR_line_MHz": 3.13}, "H1": {"Vzz_1e21_V_per_m2": 2.82, "asymmetry": 0.15, "isotope": "2H", "quadrupole_coupling_size_MHz": 0.195, "highest_NQR_line_MHz": 0.154}, "H2": {"Vzz_1e21_V_per_m2": 2.67, "asymmetry": 0.07, "isotope": "2H", "quadrupole_coupling_size_MHz": 0.185, "highest_NQR_line_MHz": 0.142}, "H3": {"Vzz_1e21_V_per_m2": 2.57, "asymmetry": 0.04, "isotope": "2H", "quadrupole_coupling_size_MHz": 0.178, "highest_NQR_line_MHz": 0.135}, "H4": {"Vzz_1e21_V_per_m2": 2.8, "asymmetry": 0.03, "isotope": "2H", "quadrupole_coupling_size_MHz": 0.193, "highest_NQR_line_MHz": 0.146}, "H5": {"Vzz_1e21_V_per_m2": 2.69, "asymmetry": 0.06, "isotope": "2H", "quadrupole_coupling_size_MHz": 0.186, "highest_NQR_line_MHz": 0.142}, "H6": {"Vzz_1e21_V_per_m2": 2.7, "asymmetry": 0.07, "isotope": "2H", "quadrupole_coupling_size_MHz": 0.187, "highest_NQR_line_MHz": 0.143}, "H7": {"Vzz_1e21_V_per_m2": 2.59, "asymmetry": 0.07, "isotope": "2H", "quadrupole_coupling_size_MHz": 0.179, "highest_NQR_line_MHz": 0.137}, "H8": {"Vzz_1e21_V_per_m2": 2.83, "asymmetry": 0.03, "isotope": "2H", "quadrupole_coupling_size_MHz": 0.195, "highest_NQR_line_MHz": 0.148}, "H9": {"Vzz_1e21_V_per_m2": 2.63, "asymmetry": 0.04, "isotope": "2H", "quadrupole_coupling_size_MHz": 0.182, "highest_NQR_line_MHz": 0.138}, "H10": {"Vzz_1e21_V_per_m2": 2.62, "asymmetry": 0.03, "isotope": "2H", "quadrupole_coupling_size_MHz": 0.181, "highest_NQR_line_MHz": 0.137}, "H11": {"Vzz_1e21_V_per_m2": 3.51, "asymmetry": 0.13, "isotope": "2H", "quadrupole_coupling_size_MHz": 0.243, "highest_NQR_line_MHz": 0.19}, "H12": {"Vzz_1e21_V_per_m2": 2.83, "asymmetry": 0.02, "isotope": "2H", "quadrupole_coupling_size_MHz": 0.195, "highest_NQR_line_MHz": 0.147}, "H13": {"Vzz_1e21_V_per_m2": 2.64, "asymmetry": 0.07, "isotope": "2H", "quadrupole_coupling_size_MHz": 0.183, "highest_NQR_line_MHz": 0.14}, "H14": {"Vzz_1e21_V_per_m2": 2.68, "asymmetry": 0.05, "isotope": "2H", "quadrupole_coupling_size_MHz": 0.185, "highest_NQR_line_MHz": 0.141}, "H15": {"Vzz_1e21_V_per_m2": 2.66, "asymmetry": 0.05, "isotope": "2H", "quadrupole_coupling_size_MHz": 0.184, "highest_NQR_line_MHz": 0.14}, "H16": {"Vzz_1e21_V_per_m2": 2.91, "asymmetry": 0.03, "isotope": "2H", "quadrupole_coupling_size_MHz": 0.201, "highest_NQR_line_MHz": 0.153}, "H17": {"Vzz_1e21_V_per_m2": 2.9, "asymmetry": 0.03, "isotope": "2H", "quadrupole_coupling_size_MHz": 0.2, "highest_NQR_line_MHz": 0.152}, "Ni": {"Vzz_1e21_V_per_m2": 9.51, "asymmetry": 0.26, "isotope": "61Ni", "quadrupole_coupling_size_MHz": 37.3, "highest_NQR_line_MHz": 18.8}, "C1": {"Vzz_1e21_V_per_m2": -2.62, "asymmetry": 0.83}, "C2": {"Vzz_1e21_V_per_m2": -2.84, "asymmetry": 0.87}, "C3": {"Vzz_1e21_V_per_m2": 0.41, "asymmetry": 0.64}, "C4": {"Vzz_1e21_V_per_m2": 2.36, "asymmetry": 0.31}, "C5": {"Vzz_1e21_V_per_m2": 2.56, "asymmetry": 0.25}, "C6": {"Vzz_1e21_V_per_m2": 3.51, "asymmetry": 0.24}, "C7": {"Vzz_1e21_V_per_m2": 2.35, "asymmetry": 0.39}, "C8": {"Vzz_1e21_V_per_m2": 2.9, "asymmetry": 0.27}, "C9": {"Vzz_1e21_V_per_m2": 3.23, "asymmetry": 0.08}, "C10": {"Vzz_1e21_V_per_m2": 3.25, "asymmetry": 0.07}, "O1": {"Vzz_1e21_V_per_m2": -12.4, "asymmetry": 0.69, "isotope": "17O", "quadrupole_coupling_size_MHz": 7.67, "highest_NQR_line_MHz": 2.14}, "O2": {"Vzz_1e21_V_per_m2": -13.7, "asymmetry": 0.35, "isotope": "17O", "quadrupole_coupling_size_MHz": 8.47, "highest_NQR_line_MHz": 2.48}}}, "structure": {"cell": {"a": 7.185, "b": 8.227, "c": 9.701, "alpha": 104.33, "beta": 96.11, "gamma": 106.98}, "sites": [["N", "2i", 0.0878, 0.2729, 0.072], ["N", "2i", 0.0768, 0.726, 0.7201], ["N", "2i", 0.202, 0.0369, 0.865], ["H", "2i", -0.021, 0.3009, 0.0138], ["H", "2i", -0.0078, 0.9286, 0.6731], ["H", "2i", 0.128, 0.4932, 0.2534], ["H", "2i", 0.0964, 0.3919, 0.6149], ["H", "2i", 0.1362, 0.2382, 0.7967], ["H", "2i", 0.2245, 0.3267, 0.2856], ["H", "2i", 0.245, 0.6342, 0.8571], ["H", "2i", 0.2431, 0.534, 0.5302], ["H", "2i", 0.2345, 0.9309, 0.6482], ["H", "2i", 0.3128, 0.4788, 0.0288], ["H", "2i", 0.3235, 0.0164, 0.9122], ["H", "2i", 0.3581, 0.4542, 0.6584], ["H", "2i", 0.3813, 0.7706, 0.7645], ["H", "2i", 0.3927, 0.3224, 0.0944], ["H", "2i", 0.3937, 0.2697, 0.8291], ["H", "2i", 0.3881, 0.218, 0.4093], ["H", "2i", 0.4121, 0.6928, 0.3416], ["Ni", "1a", 0, 0, 0], ["C", "2i", 0.0991, 0.3497, 0.2291], ["C", "2i", 0.1254, 0.9063, 0.7178], ["C", "2i", 0.2351, 0.5012, 0.6322], ["C", "2i", 0.2424, 0.6632, 0.7523], ["C", "2i", 0.2558, 0.2252, 0.8684], ["C", "2i", 0.2728, 0.8937, 0.2064], ["C", "2i", 0.2746, 0.3379, 0.0228], ["C", "2i", 0.3874, 0.9491, 0.3596], ["C", "2i", 0.4368, 0.1227, 0.4496], ["C", "2i", 0.4512, 0.8272, 0.412], ["O", "2i", 0.2309, 0.0152, 0.1637], ["O", "2i", 0.229, 0.7344, 0.1336]], "relaxed_in": "r²SCAN+rVV10", "starting_structure": "a measured one from the Crystallography Open Database"}, "ground_state": {"method": "r²SCAN+rVV10", "program": "our DFT code", "energy_above_hull_meV_per_atom": 131, "magnetic_order": "ferromagnetic", "kind_of_order_is_decided_in_this_method": false}, "notes_on_the_results": {"notes": ["By Löwdin's projections, N1's p orbital along the axis of Vzz holds 1.65 electrons, and the two across it 1.22 each on average; N2's p orbital along the axis of Vzz holds 1.74 electrons, and the two across it 1.13 each on average; N3's p orbital along the axis of Vzz holds 1.65 electrons, and the two across it 1.21 each on average. These counts move charge from anions to cations, so they compare only between sites with like neighbours, and to about 0.03 electron. In our tests such counts followed large changes of a gradient, but not always those of about 10%.", "Where the asymmetry is near 1, Vzz's sign and axis say little.", "The remaining notes are on the crystal's structure and ground state.", "Its volume ends 7% smaller than in the measured structure from which it began. The calculation leaves out thermal and zero-point expansion.", "The magnetic order is undecided, since the lowest states are too close to rank with confidence. The spins lie 7.2 Å or more apart and hardly couple, so they would be paramagnetic at all but the lowest temperatures."]}, "run_times": {"this_property": ["Our DFT code, r²SCAN+rVV10 single point with electric field gradients (65 atoms, 80 k-points, spin-polarised): 1.7 min on 16 vCPUs (AMD EPYC).", "Our DFT code, r²SCAN+rVV10 single point (65 atoms, 80 k-points, spin-polarised): 93 s on 16 vCPUs (AMD EPYC).", "Together these used 52 vCPU-minutes."]}}